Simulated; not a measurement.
{"formula": "KHf2(AsO4)3", "space_group": "R-3c", "property": "phonon spectrum", "method": {"name": "harmonic phonons by finite displacements in r²SCAN", "program": "Our DFT code for the forces and phonopy 4.13 for the interpolation, with our own scripts for the force constants and sums", "known_error": "In our tests of r²SCAN, 11 of 136 crystals with a measured structure had an imaginary mode, and in 7 crystals whose lowest mode was at 20i to 73i cm⁻¹, VASP's lay within 9 cm⁻¹ of it."}, "notes": ["The force constants are from frozen waves at 4 distinct wavevectors, on a superlattice that is at least 18 Å across.", "The LO–TO splitting is from Born charges and ε∞ found by perturbation theory in our DFT code with r²SCAN.", "The optical frequencies at Γ are without the shift of the longitudinal modes.", "The zone's boundary is listed only where a wave doubles the cell.", "The dispersion's lines are in the reciprocal axes of the conventional cell, and run from Γ up to the wave that doubles the primitive cell. A point with * is interpolated, which is least sure for the lowest branches, and can make a real mode imaginary. At ζ = 0 the longitudinal modes have their shift for that direction. Only the lowest and the highest modes are listed, and … stands for the rest.", "A negative frequency is an imaginary one.", "Wavevectors q are in the reciprocal axes of the conventional cell.", "The values leave out spin–orbit coupling.", "The remaining notes are on the crystal's structure and ground state.", "The gap in r²SCAN is typically 20 to 30% too narrow, by our tests."], "caution": "Some of these results are doubtful; see the notes after them.", "structure": {"cell": {"a": 9.08, "c": 24.404}, "sites": [["K", "6b", 0, 0, 0], ["Hf", "12c", 0, 0, 0.1473], ["As", "18e", 0.2846, 0, 0.25], ["O", "36f", 0.0282, 0.1906, 0.9058], ["O", "36f", 0.0438, 0.2048, 0.1945]], "relaxed_in": "r²SCAN", "starting_structure": "a calculated one from the Materials Cloud three-dimensional crystals database, as copied in the data set Massive Atomic Diversity"}, "values": {"has_imaginary_modes": null, "highest_frequency_cm-1": 1027, "optical_frequencies_at_gamma_cm-1": [-4, 45, 45, 58, 58, 71, 71, 81, 81, 88, 88, 93, 105, 105, 111, 115, 116, 116, 119, 119, 124, 124, 125, 156, 156, 158, 167, 171, 184, 184, 190, 194, 194, 198, 201, 206, 206, 209, 209, 235, 236, 247, 247, 258, 258, 259, 259, 278, 284, 284, 292, 292, 304, 304, 322, 338, 338, 344, 348, 351, 355, 355, 355, 357, 357, 360, 369, 374, 374, 378, 378, 392, 403, 403, 414, 453, 457, 457, 480, 480, 495, 831, 831, 834, 834, 845, 846, 850, 850, 855, 855, 863, 863, 863, 865, 865, 948, 948, 951, 951, 951, 984, 1014, 1014, 1019], "highest_longitudinal_frequency_at_gamma_cm-1": 1027, "frequencies_at_zone_boundary_cm-1": {"q = (0, 1/2, 1)": [23, 43, 44, 48, 57, 57, 59, 67, 68, 70, 71, 77, 80, 82, 82, 87, 90, 93, 99, 106, 119, 122, 127, 128, 139, 162, 163, 163, 164, 168, 173, 176, 177, 181, 189, 190, 197, 198, 201, 202, 208, 209, 241, 248, 249, 252, 256, 256, 265, 268, 270, 284, 290, 294, 301, 306, 306, 309, 331, 339, 340, 351, 352, 352, 353, 357, 360, 362, 366, 378, 379, 384, 384, 394, 395, 395, 400, 404, 459, 465, 470, 474, 483, 492, 832, 832, 834, 837, 838, 841, 849, 855, 858, 858, 862, 863, 868, 869, 947, 950, 951, 952, 952, 957, 998, 1013, 1013, 1020], "q = (1/2, 0, 1/2)": [26, 26, 45, 45, 57, 57, 64, 64, 72, 72, 80, 80, 81, 81, 100, 100, 107, 107, 114, 114, 119, 119, 128, 128, 138, 138, 150, 150, 161, 161, 167, 167, 175, 175, 187, 187, 200, 200, 204, 204, 209, 209, 243, 243, 250, 250, 259, 259, 272, 272, 284, 284, 289, 289, 302, 302, 317, 317, 336, 336, 343, 343, 347, 347, 356, 356, 362, 362, 374, 374, 382, 382, 388, 388, 395, 395, 403, 403, 461, 461, 466, 466, 490, 490, 837, 837, 839, 839, 845, 845, 849, 849, 852, 852, 864, 864, 868, 868, 949, 949, 951, 951, 956, 956, 1005, 1005, 1016, 1016], "q = (0, 0, 3/2)": [39, 39, 39, 39, 44, 44, 73, 73, 73, 73, 84, 84, 84, 84, 97, 97, 109, 109, 110, 110, 110, 110, 139, 139, 141, 141, 141, 141, 151, 151, 178, 178, 180, 180, 180, 180, 208, 208, 208, 208, 213, 213, 235, 235, 252, 252, 252, 252, 272, 272, 272, 272, 294, 294, 294, 294, 330, 330, 349, 349, 349, 349, 351, 351, 355, 355, 365, 365, 371, 371, 371, 371, 389, 389, 389, 389, 403, 403, 469, 469, 469, 469, 489, 489, 837, 837, 837, 837, 845, 845, 845, 845, 852, 852, 867, 867, 867, 867, 950, 950, 950, 950, 956, 956, 1000, 1000, 1023, 1023]}, "dispersion_cm-1": {"(ζ, 0, 0)": {"ζ = 0": [-4, 0, 0, 0, 45, 45, 58, 58, 71, 75, 81, 82, 88, 88, 93, 105, 105, 111, 115, 116, "…", 977, 984, 1014, 1014, 1019], "ζ = 3/4*": [21, 30, 40, 48, 49, 59, 61, 66, 76, 76, 79, 80, 82, 84, 90, "…", 958, 996, 1009, 1017, 1022], "ζ = 3/2": [23, 43, 44, 48, 57, 57, 59, 67, 68, 70, 71, 77, 80, 82, 82, "…", 957, 998, 1013, 1013, 1020]}, "(ζ, ζ, 0)": {"ζ = 0": [-4, 0, 0, 0, 45, 45, 58, 58, 71, 75, 81, 82, 88, 88, 93, 105, 105, 111, 115, 116, "…", 977, 984, 1014, 1014, 1019], "ζ = 1/3*": [26, 36, 40, 44, 47, 58, 64, 66, 67, 72, 73, 76, 81, 83, 86, "…", 955, 1003, 1008, 1013, 1020], "ζ = 1/2": [23, 43, 44, 48, 57, 57, 59, 67, 68, 70, 71, 77, 80, 82, 82, "…", 957, 998, 1013, 1013, 1020]}, "(0, 0, ζ)": {"ζ = 0": [-4, 0, 0, 0, 45, 45, 58, 58, 71, 71, 81, 81, 88, 88, 93, 105, 105, 111, 116, 116, 116, 119, 119, 124, 124, 126, "…", 956, 984, 1014, 1019, 1027], "ζ = 3/4*": [22, 29, 29, 48, 48, 50, 53, 53, 73, 73, 80, 80, 81, 97, 97, 105, 105, 105, 106, 109, 109, 121, 128, "…", 956, 989, 1013, 1017, 1026], "ζ = 3/2": [39, 39, 39, 39, 44, 44, 73, 73, 73, 73, 84, 84, 84, 84, 97, 97, 109, 109, 110, 110, 110, 110, 139, 139, 141, 141, 141, 141, 151, 151, 178, 178, 180, 180, 180, 180, 208, 208, 208, 208, 213, 213, 235, 235, "…", 867, 867, 867, 867, 950, 950, 950, 950, 956, 956, 1000, 1000, 1023, 1023]}}, "density_of_states": {"bin_width_cm-1": 100, "percent_of_modes": [16, 19, 16, 20, 8, 0, 0, 0, 13, 6, 3], "percent_imaginary": "<0.1"}, "mean_frequency_cm-1": null, "zero_point_energy_meV_per_atom": null, "vibrational_entropy_J_per_K_mol_atoms": null, "isochoric_heat_capacity_J_per_K_mol_atoms": null}, "ground_state": {"method": "r²SCAN", "program": "our DFT code", "energy_above_hull_meV_per_atom": 0, "magnetic_order": "none"}, "notes_on_the_results": {"notes": ["It isn't settled whether any mode is imaginary. The lowest calculated mode is 4i cm⁻¹ at Γ. That mode's stiffness is within the calculation's noise of zero. It has 96% of its kinetic energy on O, and moves the atoms mostly perpendicular to c. O moves furthest.", "The sums over the modes don't count as values, since they need every mode to be real, which is in doubt. With every imaginary mode taken as a real one of the same size, the sums over the zone give a mean frequency of 384 cm⁻¹, a zero-point energy of 71.4 meV per atom, and at 298 K an entropy of 22.5 and a heat capacity of 18.4 J/(K·mol of atoms). The lowest gap in the spectrum runs from 221 to 234 cm⁻¹."]}, "run_times": {"this_property": ["Our DFT code, r²SCAN single point (36 atoms, 32 k-points): 36 s on 4 vCPUs (AMD EPYC).", "Our DFT code, r²SCAN single point, 85 runs: from 13 s (36 atoms, 32 k-points) to 61 s (72 atoms, 16 k-points) on 16 vCPUs, summing to 49 min.", "Our DFT code, r²SCAN DFPT permittivity and Born charges with their ground state (36 atoms, 16 k-points, further k-points of its own for the field's response): 31 s on 16 vCPUs (AMD EPYC).", "phonopy, phonon spectrum and thermal properties from given force constants (36 atoms): 14 s on 4 vCPUs (AMD EPYC).", "phonopy, phonon density of states from given force constants (36 atoms): 6 s on 4 vCPUs (AMD EPYC).", "phonopy, phonon dispersion from given force constants (36 atoms): 3 s on 4 vCPUs (AMD EPYC).", "Together these used 13 vCPU-hours."]}}